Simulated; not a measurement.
{"formula": "SrFeF4", "space_group": "C2/c", "property": "magnetic ground state among collinear orders", "method": {"name": "r²SCAN+U (U = 2.5 eV on Fe)", "program": "dft", "known_error": "On oxides and halides with a U in our tests, it told rightly whether a magnet has a net moment or is an antiferromagnet in 158 of 184, missed measured ordered moments by 0.3 μB on average, and gave an order to 10 of 11 that really have none. Its competing phases and elements may have used any of our builds. Put on one zero, their energies agreed within 0.13 meV per atom in nine of ten, but about one magnetic run in fifty ended in another state."}, "notes": ["The moments are spins alone, and a site's is that within a sphere whose radius is about 0.4 of its atom's shortest bond.", "A label such as F2 counts that element's sites, in the structure's order.", "In our tests on five chlorides and bromides, the gap in r²SCAN with a U was up to 1.5 eV too narrow. We have tested no fluoride, whose gap may be several eV too narrow.", "With a U, an order of the d orbitals can distort a crystal far more than it really does."], "caution": "Some of these results are doubtful; see the notes after them.", "structure": {"cell": {"a": 7.277, "b": 11.537, "c": 5.376, "beta": 130.06}, "sites": [["Sr", "4e", 0, 0.1337, 0.25], ["Fe", "4e", 0, 0.5908, 0.25], ["F", "8f", 0.1381, 0.2926, 0.6337], ["F", "8f", 0.235, 0.472, 0.2185]], "relaxed_in": "r²SCAN+U (U = 2.5 eV on Fe)", "starting_structure": "a calculated one from the Alexandria database"}, "values": {"magnetic_order": "ferromagnetic", "kind_of_order_is_decided_in_this_method": false, "net_moment_μB_per_formula_unit": 4.0, "magnetisation_T": 0.54, "site_moments_μB": {"Fe": 3.45, "F2": 0.04, "F1": 0.04}, "list_of_orders": [{"order": "spins opposed in none of the Fe–Fe pairs at 3.41 Å, all at 4.62 Å and all at 6.82 Å", "energy_meV_per_magnetic_atom": -0.2}, {"order": "spins opposed in half of the Fe–Fe pairs at 3.41 Å, half at 4.62 Å and 5/6 at 6.82 Å", "energy_meV_per_magnetic_atom": -0.2}, {"order": "spins opposed in half of the Fe–Fe pairs at 3.41 Å, half at 4.62 Å and 1/6 at 6.82 Å", "energy_meV_per_magnetic_atom": -0.2}, {"order": "spins opposed in half of the Fe–Fe pairs at 3.41 Å, all at 4.62 Å and 1/3 at 6.82 Å", "energy_meV_per_magnetic_atom": -0.1}, {"order": "spins opposed in all of the Fe–Fe pairs at 3.41 Å, all at 4.62 Å and 1/3 at 6.82 Å", "energy_meV_per_magnetic_atom": -0.1}, {"order": "parallel spins", "energy_meV_per_magnetic_atom": 0}]}, "ground_state": {"method": "r²SCAN+U", "program": "dft", "energy_above_hull_meV_per_atom": 30}, "notes_on_the_results": {"notes": ["By their coarse meshes of k-points, the list's energies can be several meV off.", "The lowest orders that were compared lie within 1 meV per magnetic atom of each other, so in this method the crystal would order only below about 10 K, if at all, unless other pairs of spins couple more strongly.", "The crystal's relaxation began in space group I4_1/a with 12 atoms in the primitive cell, and didn't keep that symmetry.", "The magnetic order is undecided, since the lowest states are too close to rank with confidence. One of them has opposed spins and no net moment, and the values are for another.", "No state is clearly lower than this one, of those found from 16 collinear starts. The list's distances and energies, per Fe, are from rougher runs with fewer k-points, on the structure relaxed from parallel spins. With the two compared states relaxed and with the full k-points, the lowest of them lies 0.1 meV per Fe below this state, which is too little to count. The gap depends on the order: in r²SCAN+U and on the same k-points, another state, with opposed spins and no net moment, has a gap that is 0.07 eV wider. The list leaves out further states, from −0.1 up.", "The electrons with a U may settle in several states, and this is the lowest that a search found in this cell. The orbitals with a U have less symmetry than the starting structure, and the atoms were free to follow."]}}